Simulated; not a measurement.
{"formula": "SnTaV2O8", "space_group": "Cmmm", "property": "optical response and colour of a metal", "method": {"name": "r²SCAN+U (U = 1 eV on V)", "program": "dft", "known_error": "In our tests on 21 metals, its reflectance near 633 nm missed the measured one by 4 percentage points in the median, but by 19 to 28 in copper, TiN and AuAl₂, and in an earlier test by 38 in VN."}, "notes": ["The spectrum is that of independent particles, without local fields or spin–orbit coupling. The free electrons' damping isn't calculated, but taken as 0.1 eV. The transitions between bands are smeared by 0.1 eV, and their lifetimes, which would smooth peaks and dips, are left out.", "A reflectance is a flat surface's at normal incidence, and the colour is that of its mirror reflection in daylight. They and ε are means over polarisations. The film is free-standing and has that mean ε, and the sunlight is AM1.5G. The sphere is far smaller than the wavelength, and a value for a range is a mean over photon energy.", "These are the figures of the magnetic order that is given, and can change much with that order. The plasma energy and colour can be far off if the moments are false.", "The remaining notes are on the crystal's structure and ground state.", "r²SCAN+U can choose the wrong magnetic order, or give one to a crystal that really has none."], "caution": "Some of these results are doubtful; see the notes after them.", "values": {"unscreened_plasma_energy_of_free_electrons_eV": null, "polarisation_of_plasmon_and_onset": "none, as they are those of the mean ε", "lowest_plasmon_eV": null, "interband_onset_eV": null, "reflectance_percent": {"450 nm": 21, "550 nm": 20, "633 nm": 19, "650 nm": 18}, "permittivity_at_633_nm": {"ε1": 6.3, "ε2": 0.55}, "interband_ε2": {"0.5 eV": 2.4, "0.75 eV": 0.83, "1 eV": 0.86, "1.25 eV": 0.59, "1.5 eV": 0.47, "2 eV": 0.61, "3 eV": 1.8, "5 eV": 3.8}, "colour_CIELAB": {"L*": 52, "a*": -4, "b*": -2, "C*": 4}, "sunlight_absorbed_by_an_opaque_piece_percent": 82, "daylight_through_a_10_nm_film_percent": 84, "width_of_hyperbolic_range_eV": 0.24, "absorption_of_a_small_sphere_in_water_um2_per_um3": {"400 to 700 nm": 3.7, "700 to 1350 nm": 1.1}, "mean_interband_ε2_from_800_to_2500_nm": 0.81}, "structure": {"cell": {"a": 6.481, "b": 6.553, "c": 6.221}, "sites": [["Sn", "2a", 0, 0, 0], ["Ta", "2d", 0, 0, 0.5], ["V", "4l", 0, 0.5, 0.2495], ["O", "4g", 0.3128, 0, 0], ["O", "4h", 0.3048, 0, 0.5], ["O", "8n", 0, 0.2011, 0.2598]], "relaxed_in": "r²SCAN+U (U = 1 eV on V)", "starting_structure": "a calculated one from the Alexandria database"}, "ground_state": {"method": "r²SCAN+U", "program": "dft", "energy_above_hull_meV_per_atom": 49, "magnetic_order": "ferromagnetic"}, "notes_on_the_results": {"notes": ["In this method it is a semimetal, whose few free carriers depend on how the Fermi level is smeared. Their plasma energy comes out about 0.7 eV (0.5 along a, 0.6 along b and 1.0 along c), which is too rough to count as a value, and the plasmon gets none either.", "Up to 8 eV, the mean ε₂ of the transitions between bands has local peaks of 2.8 at 2.7 eV and 6.2 at 6.0 eV. It is already over 1 at 0.3 eV, the lowest energy that is looked at, so no onset is given. But it falls under 1 higher up. Counting only energies below 5 eV, it stays there longest from 0.94 eV, and that stretch ends at 2.40 eV.", "At 633 nm, depending on the polarisation, it reflects 19% along a, 17% along b and 19% along c, a contrast of 2 points.", "Between 0.5 and 5 eV, a small sphere of it in water absorbs with its most prominent peak at 0.63 eV, where its cross-section for each volume is 12 μm² per μm³ and ε is −3.0 + 1.8i for the polarisation that absorbs most. By 5 eV that cross-section has risen further, to 20. The sphere's plasmon needs ε₁ near −3.5 and a small ε₂.", "From 0.43 eV to 0.67 eV the crystal is hyperbolic: ε₁ is negative for one polarisation and positive for another, and in both larger in size than ε₂. The loss matters least at 0.56 eV, where ε is 4.8 + 0.82i along a, 4.8 + 0.47i along b and −6.2 + 3.3i along c. Its lower end is set by the negative ε₁, and just beyond it ε is −15 + 15i along c. Its upper end is set by the negative ε₁, and just beyond it ε is −1.3 + 1.3i along c.", "The remaining notes are on the crystal's structure and ground state.", "The crystal comes out as a metal with its U, which suits insulators: a U favours moments, and an order of charges or orbitals that would open a gap can be missed."]}, "run_times": {"this_property": ["r²SCAN+U single point with independent-particle optics (12 atoms, 768 k-points, 59 empty bands, k·p interpolation between the k-points, spin-polarised): 17 min on 16 vCPUs (AMD EPYC)."]}}